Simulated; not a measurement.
{"property": "hyperfine couplings of a paramagnetic defect, as ESR and ENDOR would see them", "host": "silicon", "formula": "Si", "defect": "Ga on a site of Si next to an interstitial Fe", "symbol": "Ga_Si–Fe_i", "charge": 1, "spin_S": "2", "method": "Every coupling is calculated by DFT, and not measured, in the plane-wave PAW program VASP 6.6.1 (a patched build), with the tensors as in Szász, Hornos, Marsman and Gali (Phys. Rev. B 88, 075202). Each is under its method's name: the screened hybrid HSE06; DD-PBE0, an unscreened hybrid with a share of 1/ε∞ = 0.089 of exact exchange (with ε∞ from HSE06 in our DFT code); the meta-GGA r²SCAN; or the GGA PBEsol. With less exact exchange a trapped carrier tends to spread further. The cell has 216 sites, on r²SCAN's lattice from our DFT code, with the Γ point alone, a cutoff of 400 eV and the PAW files Fe_pv, Ga_GW and Si_GW. The starting structure and the spin came from an earlier search over sites, shapes and spins, in r²SCAN and HSE06 in our DFT code. HSE06 relaxed it at that spin, aiming at forces under 0.05 eV/Å. Each method was then made self-consistent at that one structure and spin, from HSE06's orbitals. To show the one k-point's error, which is probably smaller in the hybrids, PBEsol was also run on a 2×2×2 Monkhorst–Pack mesh. The contact term includes VASP's perturbative term for the core's polarisation at Fe, which VASP finds with a GGA's potential in every method. It leaves out the frozen core's polarisation at Ga and Si. No quadrupole coupling is given for Ga, as the field gradient there depends too much on the PAW file or on spin–orbit coupling. No zero-field splitting is given, since this method can't give one for spins on heavier atoms or on separate anions. The calculation is scalar-relativistic, with no spin–orbit coupling, and so has no g shift and no orbital term. It has no vibrations either. Nuclear spins, moments and abundances are from EasySpin's table, after Stone (IAEA INDC(NDS)-0658 and 0650).", "lab_check": "For transition-metal guests' own nuclei, the method missed its check against 28 measured couplings: HSE06's median error in a coupling's size was 39%, with 8 within 30%. DD-PBE0's was 39%, r²SCAN's 51% and PBEsol's 48%. Even the 16 d³ and d⁵ ions of V to Fe, which have little orbital moment, were all too small in size in HSE06, by 30 to 57%. The 5 d⁷ and d⁸ ions of Co, Ni and Cu, whose orbital term is left out, were all too large, by 15 to 216%. For nuclei other than transition-metal guests' own, the method passed its check against 73 measured couplings of 45 centres: HSE06's median error in a coupling's size was 7%, with 65 within 30%. DD-PBE0's was 7%, r²SCAN's 10% and PBEsol's 19%. HSE06's median error in 16 measured quadrupole couplings' sizes was 8%, and 58 of 71 centres had the point group of their source's model. Signs weren't checked, and many of the measured values were read from abstracts or from others' tables. Another 8 measured centres have no finished calculation.", "known_error": "In tests in HSE06 on a few centres, the largest coupling of the atom with the most spin changed by up to 7% in a cell twice as large (5 centres, in SiC, AlN, Si₃N₄ and HfO₂), by up to 3% with a higher cutoff and finer grids (9 centres), and by under 1% when relaxed further (10). In the first two of those tests, weaker couplings changed by up to 11% and 6%. All of those were at the Γ point. For five more centres in smaller cells of InGaZnO₄, In₂O₃ and ZnO, three of them at a mean-value point, the higher cutoff and finer grids changed none by over 4%. In narrower gaps the spin reaches further, and the errors are larger: for Se⁺ in Si, in PBEsol, 512 sites on a mesh changed the nearest Si's coupling by about 20%, and a weaker one by over a factor of two. Each PAW file was tested on a few small radicals or free ions, against all-electron X2C in PySCF in the same functional, with the coupling's operator by our own code. Each isotope below has VASP's error in a for the worst test with s-like spin, and for the worst with pure p or d spin, whose a comes from polarisation alone, where there was such a test. Those errors are percentages of the all-electron HSE06 value, and a positive one lies on the side away from zero. With p or d spin, much of r²SCAN's and PBEsol's difference from HSE06 in a is this error in the core's treatment, so b and the atoms' spins compare the functionals more fairly. The field gradients weren't tested in that way. Quadrupole couplings of B, Zn, Ga, Ge and In may be somewhat off. Searching 61 defects again, with three times the random moves, found a lower state at 7 of their 183 stable charges (4%).", "definitions": "Couplings are for H = S·A·I, with the state's whole spin S, and include the sign of the isotope's magnetic moment. The isotropic part a is the contact term. The axial part b is half of the dipolar principal value of largest size, so an axial tensor has a + 2b along its axis and a − b across it. At g = 2, 28.0 MHz splits a line by 1 mT. Vzz is the electric field gradient's principal value of largest size, and η is |Vxx − Vyy|/|Vzz|. In the methods other than HSE06, b and Vzz are from the principal values whose axes lie nearest to HSE06's. An atom's spin is the net spin, in electrons, of all the space that is nearer to it than to any other atom, so a vacancy's is shared among its neighbours. The parts by angular momentum are those within its PAW sphere, which misses much of a diffuse orbital and can take in some of a neighbour's. Places are in Å from the defect's middle. They and the axes are in the Cartesian frame of the primitive cell below. A small v is a vacancy.", "notes": ["Spin lies in the d shell of Fe. Except in high-spin d⁵ and octahedral d³, the missing orbital term can change its couplings by up to a factor of three, or even their sign."], "structure_in_HSE06": {"in_words": "One Ga lies on a 4-fold site of Si, with 4 Si at 2.34 to 2.49 Å and 1 Fe at 2.43 Å. One Fe lies between the sites, with 1 Ga at 2.43 Å and 9 Si at 2.46 to 2.89 Å. Those two atoms are 2.43 Å apart.", "atoms_as_element_x_y_z_spin": ["Ga 0.66 0.66 0.77 0.08", "Fe -0.66 -0.66 -0.77 3.18", "Si 2.04 2.04 2.08 0.01", "Si -0.82 -0.82 2.03 0.02", "Si 0.62 -2.24 -2.16 0.04", "Si -2.24 0.62 -2.16 0.04", "Si -0.81 1.95 -0.77 0.08", "Si 1.95 -0.81 -0.77 0.08", "Si -2.18 -2.18 0.66 0.03", "Si -0.79 -0.79 -3.48 0.04", "Si -0.79 -3.55 -0.74 0.00", "Si -3.55 -0.79 -0.74 0.00"]}, "spin_on_all_atoms_by_element": {"HSE06": {"Fe": 3.18, "Ga": 0.08, "Si": 0.75}, "DD-PBE0": {"Fe": 2.79, "Ga": 0.09, "Si": 1.12}, "r²SCAN": {"Fe": 2.82, "Ga": 0.09, "Si": 1.09}, "PBEsol": {"Fe": 2.37, "Ga": 0.1, "Si": 1.53}, "PBEsol on the mesh": {"Fe": 2.51, "Ga": 0.1, "Si": 1.38}}, "isotopes": {"⁶⁹Ga": {"I": "3/2", "γ/2π_MHz/T": 10.248, "Q_barn": 0.171, "natural_abundance_percent": 60.108, "tests_on_radicals": {"with s-like spin": {"all_electron_a_in_HSE06_MHz": 1783, "VASP's_error_percent": {"HSE06": 1, "r²SCAN": -4, "PBEsol": 1}}, "with pure p spin": {"all_electron_a_in_HSE06_MHz": -310, "VASP's_error_percent": {"HSE06": 6, "r²SCAN": 39, "PBEsol": 2}}, "VASP's_error_in_b_in_HSE06_percent": 3}}, "⁵⁷Fe": {"I": "1/2", "γ/2π_MHz/T": 1.379, "natural_abundance_percent": 2.119, "tests_on_radicals": {"with pure d spin": {"all_electron_a_in_HSE06_MHz": -40.0, "VASP's_error_percent": {"HSE06": -3, "r²SCAN": 23, "PBEsol": 2}}}}, "²⁹Si": {"I": "1/2", "γ/2π_MHz/T": -8.465, "natural_abundance_percent": 4.6832, "tests_on_radicals": {"with s-like spin": {"all_electron_a_in_HSE06_MHz": -416, "VASP's_error_percent": {"HSE06": 1, "r²SCAN": -5, "PBEsol": 2}}, "with pure p spin": {"all_electron_a_in_HSE06_MHz": -145, "VASP's_error_percent": {"HSE06": 3, "r²SCAN": -15, "PBEsol": 8}}, "VASP's_error_in_b_in_HSE06_percent": -1}}}, "about_the_shells": "No symmetry was imposed on the runs. The approximate point group has those of the crystal's operations that keep the nearby atoms within 0.07 Å (0.2 Å in a flexible network, if its bonds match), and the main spins and their couplings within 15%, in HSE06 or on a mesh if one was run. Spins and tensors are averaged over it, since the supercell and its k-point often have less symmetry than the defect. Where they split like nuclei by more than that, the group found is too low. A shell is the nuclei of one element that lie about as far from the defect's middle and whose principal values match within about 5% of the largest, by symmetry or by chance. Its values are their mean, and its place, neighbours and axis are those of one of them. Only the defect's own atoms, those with the most spin and the most strongly coupled are given, and none that lies nearly as close to the defect's image in the next cell. The values are for one frozen structure, whose spin can be gathered on fewer atoms than ESR finds. A real centre that hops or tunnels between like distortions shows their average, and one on another of the host's sites may differ.", "approximate_point_group": "Cs", "shells": [{"nucleus": "⁶⁹Ga", "count": 1, "role": "the defect's own", "place_Å": "0.66 0.66 0.77", "from_the_nearest_atom_with_the_most_spin_Å": 2.43, "neighbours": "4 Si at 2.34 to 2.49 Å and 1 Fe at 2.43 Å", "spin_on_each_atom": {"HSE06": 0.076, "DD-PBE0": 0.095, "r²SCAN": 0.091, "PBEsol": 0.104, "PBEsol on the mesh": 0.104}, "spin_in_its_sphere_in_HSE06": {"s": -0.003, "p": 0.058, "d": 0.008}, "isotropic_a_MHz": {"HSE06": -14.9, "DD-PBE0": -14.7, "r²SCAN": -12.7, "PBEsol": -10.1, "PBEsol on the mesh": -10.2}, "axial_b_MHz": {"HSE06": -5.21, "DD-PBE0": -4.96, "r²SCAN": -5.32, "PBEsol": -4.32, "PBEsol on the mesh": -4.48}, "principal_values_in_HSE06_MHz": [-25.4, -13.7, -5.76], "axis_of_b_in_HSE06": "0.54 0.54 0.65"}, {"nucleus": "⁵⁷Fe", "count": 1, "role": "the defect's own and the one with the most spin in HSE06", "place_Å": "-0.66 -0.66 -0.77", "neighbours": "1 Ga at 2.43 Å and 9 Si at 2.46 to 2.89 Å", "spin_on_each_atom": {"HSE06": 3.176, "DD-PBE0": 2.786, "r²SCAN": 2.821, "PBEsol": 2.368, "PBEsol on the mesh": 2.513}, "spin_in_its_sphere_in_HSE06": {"s": 0.019, "p": 0.017, "d": 3.109}, "isotropic_a_MHz": {"HSE06": -12.7, "DD-PBE0": -10.6, "r²SCAN": -8.04, "PBEsol": -8.86, "PBEsol on the mesh": -8.85}, "core's_part_of_a_in_HSE06_MHz": -26.2, "axial_b_MHz": {"HSE06": -3.33, "DD-PBE0": -1.8, "r²SCAN": -1.46, "PBEsol": -0.66, "PBEsol on the mesh": -1.21}, "principal_values_in_HSE06_MHz": [-19.4, -11.0, -7.83], "axis_of_b_in_HSE06": "-0.57 -0.57 0.59"}, {"nucleus": "²⁹Si", "count": 2, "place_Å": "-0.81 1.95 -0.77", "from_the_nearest_atom_with_the_most_spin_Å": 2.62, "neighbours": "3 Si at 2.35 to 2.40 Å, 1 Ga at 2.49 Å and 1 Fe at 2.62 Å", "spin_on_each_atom": {"HSE06": 0.082, "DD-PBE0": 0.093, "r²SCAN": 0.089, "PBEsol": 0.08, "PBEsol on the mesh": 0.089}, "spin_in_its_sphere_in_HSE06": {"s": 0.005, "p": 0.034, "d": 0.001}, "isotropic_a_MHz": {"HSE06": -9.58, "DD-PBE0": -8.01, "r²SCAN": -10.0, "PBEsol": -6.32, "PBEsol on the mesh": -8.09}, "axial_b_MHz": {"HSE06": -3.04, "DD-PBE0": -3.31, "r²SCAN": -3.23, "PBEsol": -2.74, "PBEsol on the mesh": -2.9}, "principal_values_in_HSE06_MHz": [-15.7, -6.95, -6.14], "axis_of_b_in_HSE06": "0.71 -0.18 0.68"}, {"nucleus": "²⁹Si", "count": 1, "place_Å": "-0.82 -0.82 2.03", "from_the_nearest_atom_with_the_most_spin_Å": 2.81, "neighbours": "3 Si at 2.35 to 2.37 Å, 1 Ga at 2.44 Å and 1 Fe at 2.81 Å", "spin_on_each_atom": {"HSE06": 0.024, "DD-PBE0": 0.034, "r²SCAN": 0.029, "PBEsol": 0.041, "PBEsol on the mesh": 0.044}, "spin_in_its_sphere_in_HSE06": {"s": 0.004, "p": 0.009, "d": 0.001}, "isotropic_a_MHz": {"HSE06": -9.02, "DD-PBE0": -9.07, "r²SCAN": -9.76, "PBEsol": -8.87, "PBEsol on the mesh": -9.93}, "axial_b_MHz": {"HSE06": -0.89, "DD-PBE0": -0.9, "r²SCAN": -0.84, "PBEsol": -0.84, "PBEsol on the mesh": -1.07}, "principal_values_in_HSE06_MHz": [-10.8, -8.43, -7.84], "axis_of_b_in_HSE06": "-0.51 -0.51 0.69"}, {"nucleus": "²⁹Si", "count": 1, "place_Å": "-0.79 -0.79 -3.48", "from_the_nearest_atom_with_the_most_spin_Å": 2.72, "neighbours": "4 Si at 2.36 to 2.42 Å and 1 Fe at 2.72 Å", "spin_on_each_atom": {"HSE06": 0.036, "DD-PBE0": 0.039, "r²SCAN": 0.034, "PBEsol": 0.033, "PBEsol on the mesh": 0.04}, "spin_in_its_sphere_in_HSE06": {"s": 0.003, "p": 0.017, "d": 0.001}, "isotropic_a_MHz": {"HSE06": -6.12, "DD-PBE0": -5.03, "r²SCAN": -6.38, "PBEsol": -3.98, "PBEsol on the mesh": -5.03}, "axial_b_MHz": {"HSE06": -1.4, "DD-PBE0": -1.47, "r²SCAN": -1.39, "PBEsol": -1.21, "PBEsol on the mesh": -1.29}, "principal_values_in_HSE06_MHz": [-8.93, -5.25, -4.18], "axis_of_b_in_HSE06": "0.71 -0.71 0.00"}, {"nucleus": "²⁹Si", "count": 2, "place_Å": "-3.55 -0.79 -0.74", "from_the_nearest_atom_with_the_most_spin_Å": 2.89, "neighbours": "4 Si at 2.36 to 2.40 Å and 1 Fe at 2.89 Å", "spin_on_each_atom": {"HSE06": 0.004, "DD-PBE0": 0.006, "r²SCAN": 0.0, "PBEsol": 0.012, "PBEsol on the mesh": 0.013}, "spin_in_its_sphere_in_HSE06": {"s": 0.002, "p": 0.001, "d": 0.002}, "isotropic_a_MHz": {"HSE06": -5.46, "DD-PBE0": -5.4, "r²SCAN": -5.55, "PBEsol": -5.32, "PBEsol on the mesh": -5.91}, "axial_b_MHz": {"HSE06": -0.58, "DD-PBE0": -0.5, "r²SCAN": -0.47, "PBEsol": -0.52, "PBEsol on the mesh": -0.56}, "principal_values_in_HSE06_MHz": [-6.62, -4.88, -4.86], "axis_of_b_in_HSE06": "1.00 0.04 -0.08"}, {"nucleus": "²⁹Si", "count": 2, "place_Å": "-3.56 1.99 -3.53", "from_the_nearest_atom_with_the_most_spin_Å": 4.8, "neighbours": "4 Si at 2.35 to 2.36 Å", "spin_on_each_atom": {"HSE06": 0.031, "DD-PBE0": 0.037, "r²SCAN": 0.037, "PBEsol": 0.034, "PBEsol on the mesh": 0.037}, "spin_in_its_sphere_in_HSE06": {"s": 0.002, "p": 0.014, "d": 0.001}, "isotropic_a_MHz": {"HSE06": -3.6, "DD-PBE0": -2.58, "r²SCAN": -3.7, "PBEsol": -1.76, "PBEsol on the mesh": -3.22}, "axial_b_MHz": {"HSE06": -1.31, "DD-PBE0": -1.49, "r²SCAN": -1.51, "PBEsol": -1.28, "PBEsol on the mesh": -1.36}, "principal_values_in_HSE06_MHz": [-6.23, -2.31, -2.27], "axis_of_b_in_HSE06": "0.59 -0.57 0.57"}, {"nucleus": "²⁹Si", "count": 2, "place_Å": "-2.24 0.62 -2.16", "from_the_nearest_atom_with_the_most_spin_Å": 2.46, "neighbours": "4 Si at 2.35 to 2.42 Å and 1 Fe at 2.46 Å", "spin_on_each_atom": {"HSE06": 0.043, "DD-PBE0": 0.062, "r²SCAN": 0.058, "PBEsol": 0.072, "PBEsol on the mesh": 0.075}, "spin_in_its_sphere_in_HSE06": {"s": -0.001, "p": 0.015, "d": 0.004}, "isotropic_a_MHz": {"HSE06": 2.78, "DD-PBE0": 2.78, "r²SCAN": -0.26, "PBEsol": 1.77, "PBEsol on the mesh": 1.15}, "axial_b_MHz": {"HSE06": 1.07, "DD-PBE0": 1.15, "r²SCAN": 1.22, "PBEsol": 1.18, "PBEsol on the mesh": 1.15}, "principal_values_in_HSE06_MHz": [4.92, 2.71, 0.71]}], "agreement_between_methods": {"about": "Each is against HSE06. The overlap is 1 − Σ|s − s′|/Σ(|s| + |s′|) over all atoms, and is 1 where their spins are the same. The counts and the mean are over the shells above that have a principal value of 5 MHz or more in HSE06, and the mean is of the changes' sizes, in the principal value whose axis lies nearest to that of HSE06's largest.", "DD-PBE0": {"overlap_of_the_atoms'_spins": 0.9, "shells_with_the_same_sign_of_a": "7 of 7", "same_strongest_shell": true, "mean_change_in_the_largest_principal_value_percent": 9}, "r²SCAN": {"overlap_of_the_atoms'_spins": 0.91, "shells_with_the_same_sign_of_a": "7 of 7", "same_strongest_shell": true, "mean_change_in_the_largest_principal_value_percent": 11}, "PBEsol": {"overlap_of_the_atoms'_spins": 0.8, "shells_with_the_same_sign_of_a": "7 of 7", "same_strongest_shell": true, "mean_change_in_the_largest_principal_value_percent": 23}}, "host_crystal": {"space_group": "Fd-3m", "primitive_cell_Å": ["0.0000 2.7221 -2.7221", "-2.7221 -2.7221 0.0000", "0.0000 2.7221 2.7221"], "supercell_matrix": [[-3, -6, -3], [-3, 0, 3], [-3, 0, -3]], "nearest_image_Å": 16.3}, "run_times": ["a rough start in PBEsol or PBEsol+U, an HSE06 relaxation, and the couplings in HSE06 and then in the three other methods, and in PBEsol on a mesh, in VASP (217 atoms): 11,517 s on 32 vCPUs (AMD EPYC)."]}